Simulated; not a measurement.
{"material": "amorphous Ta₂O₅ on monolayer MoS₂", "family": "amorphous insulators on monolayer channels", "design": {"channel": "MoS2", "host": "Ta", "guest": null, "share": 0.1, "nitrogen": 0}, "what": "one periodic stack of amorphous Ta₂O₅ and monolayer MoS₂, with two interfaces", "formula": "Mo12Ta30H8O79S24", "method": "A stack is periodic, with one perfect trigonal prismatic sheet of 12 formula units between the two faces of a film of the insulator. The film was melted and quenched alone by the learned potential PET-MAD, with every mass set to 25 u, and four hydrogens on each face, which extra anions balance (two H₂O in an oxide). Restraints kept it within 21 Å, the anions apart, and each hydrogen on an anion near its face. That potential, with D3's dispersion, laid the sheet on the film and set the stack's height. Then r²SCAN+rVV10 relaxed its atoms for up to about eight steps at Γ, and r²SCAN at one other k-point lined up the sheet and the film's middle by the potentials at their atoms. The insulator's edges are medians over 6 cells of the glass alone, which PET-MAD quenched and r²SCAN relaxed. They are from PBE0 with 1/ε∞ of exact exchange, in one snapshot of PET-MAD's zero-point and 300 K vibrations. The sheet is cut from the 2H crystal, as r²SCAN+rVV10 relaxes that. Its edges are the free sheet's in HSE06, each moved as spin–orbit coupling moves r²SCAN's. The code is our DFT code, but for the crystal, the spin–orbit shifts and the glass's ε∞, which are VASP's.", "check_against_measurements": {"summary": "This method failed its check, against 20 barriers for holes by photoemission on MoS₂ and WS₂ of one or more layers. A change of insulator was 1.31 eV off (root mean square), where 0.5 was allowed and predicting no change gives 1.28. The values were 1.0 eV off, and the worst, one each of TiO₂ and ZnO, 2.5 eV. Three changes of channel on silica were 0.95 eV off, against 0.57. Six conduction edges by internal photoemission were from 0.4 eV too low to 1.4 eV too high. These figures are from before hydrogen was tethered to the anions in the melt. The channel's gap, which the barrier for electrons subtracts, is unchecked, as are the density, the permittivity and the bonds.", "properties": {}}, "caveats": ["The barriers rest on the dipoles of the film's faces, which the potential and the assumed amount of hydrogen set, and the standard errors leave that out. The potential feels no long-range field, and nothing keeps a film unpolarised. So a stack's barriers are for the film's middle, between faces whose own can differ by 2 eV. An insulator that is grown on a sheet may meet it quite differently, and its screening of the sheet's gap isn't included.", "A stack has a gap if r²SCAN gives it over 0.3 eV at its one k-point. The others are averaged in, and the mean is unsound if they are the majority.", "By our own rule, a cell is partly crystallised if its cations' strongest Bragg peak is over half a perfect crystal's. Glassy ones have 0.15 to 0.4 of it, and some lie between.", "The hybrid's gaps of these glasses can miss those of real films by about 2 eV either way. Silica's is 9.9 eV against a measured 8.9 (Afanas'ev and Stesmans, 2000).", "The quick quench leaves defects in some films, such as molecules of water, or silicon with under four anions."], "this_stack": {"electron_barrier_ev": 1.5, "hole_barrier_ev": 2.091, "r2scan_gap_at_one_k_point_ev": 2.138}, "mean_of_all_stacks": {"electron_barrier_ev": 1.16, "hole_barrier_ev": 2.431, "percent_with_a_gap": 100.0}, "partly_crystallised": false, "strongest_bragg_peak_of_the_cations": 0.239, "closest_pair_across_without_hydrogen": {"atoms": "S–O", "angstrom": 3.02}, "hydrogens_on_no_anion": 0, "oxygens_with_two_or_more_hydrogens": 1, "quench_ps": 14.4, "structure_from_learned_potential": {"lattice_angstrom": [[11.0, 0.0, 0.0], [-5.5, 9.526, 0.0], [0.0, 0.0, 26.335]], "sites_fractional": [["Mo", 0.1707, 0.6739, 0.055], ["S", 0.8364, 0.3406, 0.9953], ["S", 0.8351, 0.3405, 0.1132], ["Mo", 0.337, 0.0082, 0.0558], ["S", 0.0037, 0.6748, 0.9964], ["S", 0.003, 0.6732, 0.1138], ["Mo", 0.1695, 0.1754, 0.0561], ["S", 0.8378, 0.8419, 0.9962], ["S", 0.836, 0.8415, 0.1142], ["Mo", 0.3362, 0.508, 0.0549], ["S", 0.004, 0.1742, 0.9961], ["S", 0.0022, 0.1751, 0.1144], ["Mo", 0.5039, 0.8413, 0.0549], ["S", 0.1706, 0.5082, 0.9957], ["S", 0.1702, 0.5079, 0.1137], ["Mo", 0.5028, 0.3412, 0.0553], ["S", 0.1713, 0.0108, 0.9977], ["S", 0.1702, 0.0084, 0.115], ["Mo", 0.6703, 0.6748, 0.0549], ["S", 0.3353, 0.3405, 0.9964], ["S", 0.3366, 0.3428, 0.1144], ["Mo", 0.8371, 0.0083, 0.0551], ["S", 0.5035, 0.674, 0.996], ["S", 0.5037, 0.6749, 0.1138], ["Mo", 0.6701, 0.1741, 0.0546], ["S", 0.3363, 0.8419, 0.9963], ["S", 0.3371, 0.8406, 0.1142], ["Mo", 0.8356, 0.5068, 0.0546], ["S", 0.5027, 0.1742, 0.9962], ["S", 0.5048, 0.1751, 0.1142], ["Mo", 0.0036, 0.8418, 0.0557], ["S", 0.669, 0.5076, 0.9958], ["S", 0.6704, 0.5087, 0.1138], ["Mo", 0.0033, 0.3411, 0.0547], ["S", 0.6711, 0.0081, 0.9958], ["S", 0.6705, 0.0087, 0.1138], ["O", 0.6634, 0.0268, 0.4139], ["O", 0.7353, 0.385, 0.545], ["Ta", 0.6177, 0.1871, 0.5715], ["O", 0.9885, 0.3939, 0.2161], ["Ta", 0.8654, 0.2717, 0.2669], ["Ta", 0.2019, 0.7256, 0.7614], ["O", 0.9046, 0.9905, 0.6089], ["O", 0.9946, 0.8222, 0.6486], ["Ta", 0.7519, 0.9226, 0.4351], ["O", 0.8837, 0.8548, 0.7321], ["Ta", 0.9198, 0.111, 0.5564], ["Ta", 0.571, 0.1042, 0.3716], ["Ta", 0.7742, 0.7935, 0.7972], ["O", 0.556, 0.1679, 0.7831], ["Ta", 0.1437, 0.8409, 0.5163], ["Ta", 0.5705, 0.329, 0.2803], ["O", 0.156, 0.0926, 0.696], ["O", 0.8551, 0.8536, 0.3987], ["O", 0.5271, 0.2214, 0.4079], ["O", 0.7225, 0.5141, 0.2947], ["Ta", 0.0029, 0.3197, 0.7148], ["Ta", 0.4175, 0.2223, 0.7876], ["O", 0.6489, 0.5789, 0.5069], ["Ta", 0.0646, 0.4647, 0.5883], ["Ta", 0.9605, 0.2849, 0.3804], ["O", 0.4304, 0.7771, 0.6541], ["O", 0.9314, 0.1028, 0.3967], ["O", 0.2522, 0.5732, 0.595], ["O", 0.5172, 0.3815, 0.8283], ["O", 0.4501, 0.7879, 0.8829], ["O", 0.1893, 0.6412, 0.3838], ["O", 0.9318, 0.9727, 0.8259], ["O", 0.8182, 0.5593, 0.6972], ["O", 0.2589, 0.9371, 0.459], ["O", 0.1348, 0.8419, 0.78], ["Ta", 0.7824, 0.574, 0.5467], ["O", 0.4932, 0.4594, 0.6695], ["O", 0.6002, 0.0147, 0.7001], ["O", 0.9422, 0.7393, 0.521], ["Ta", 0.4075, 0.7806, 0.5848], ["O", 0.0443, 0.4575, 0.5164], ["Ta", 0.9697, 0.9785, 0.6779], ["O", 0.3078, 0.5987, 0.4746], ["Ta", 0.1219, 0.5245, 0.449], ["Ta", 0.3076, 0.2868, 0.6802], ["O", 0.0041, 0.4605, 0.6622], ["O", 0.4425, 0.4636, 0.4277], ["O", 0.0123, 0.2783, 0.5993], ["O", 0.8291, 0.9807, 0.4987], ["O", 0.2444, 0.7833, 0.556], ["Ta", 0.6205, 0.1846, 0.7124], ["O", 0.7378, 0.6122, 0.6106], ["O", 0.6102, 0.6829, 0.841], ["Ta", 0.4694, 0.5235, 0.8023], ["Ta", 0.2143, 0.8175, 0.3997], ["O", 0.5082, 0.7179, 0.5475], ["O", 0.6528, 0.7654, 0.6759], ["O", 0.1055, 0.8826, 0.898], ["O", 0.8098, 0.2873, 0.7267], ["O", 0.1562, 0.7248, 0.6914], ["Ta", 0.129, 0.4458, 0.8266], ["Ta", 0.6683, 0.6053, 0.6807], ["O", 0.8986, 0.7329, 0.8253], ["Ta", 0.3863, 0.286, 0.4022], ["O", 0.0841, 0.5192, 0.7607], ["O", 0.7195, 0.3033, 0.248], ["O", 0.2937, 0.2456, 0.6122], ["O", 0.2514, 0.0909, 0.82], ["O", 0.316, 0.2027, 0.4662], ["O", 0.9726, 0.5872, 0.59], ["O", 0.3911, 0.8445, 0.7554], ["O", 0.2224, 0.6635, 0.8325], ["O", 0.4658, 0.3498, 0.3328], ["O", 0.6558, 0.6083, 0.7561], ["O", 0.1779, 0.0045, 0.5475], ["O", 0.7672, 0.2075, 0.3393], ["O", 0.3744, 0.4161, 0.5291], ["O", 0.1002, 0.8672, 0.3635], ["O", 0.5125, 0.9806, 0.5771], ["O", 0.1862, 0.3598, 0.6873], ["O", 0.0213, 0.3519, 0.3139], ["Ta", 0.9814, 0.6469, 0.6587], ["O", 0.1386, 0.379, 0.4117], ["O", 0.3565, 0.3496, 0.7573], ["O", 0.9291, 0.1276, 0.6958], ["O", 0.8377, 0.0985, 0.2469], ["O", 0.3112, 0.4708, 0.8444], ["Ta", 0.5316, 0.8141, 0.7191], ["O", 0.0187, 0.3959, 0.8787], ["O", 0.0956, 0.6899, 0.459], ["Ta", 0.066, 0.915, 0.8321], ["O", 0.6745, 0.883, 0.7693], ["O", 0.4007, 0.9287, 0.3737], ["O", 0.4283, 0.6296, 0.7527], ["O", 0.4405, 0.2098, 0.7114], ["Ta", 0.4707, 0.5818, 0.4892], ["O", 0.4602, 0.1939, 0.5476], ["O", 0.7733, 0.16, 0.5504], ["O", 0.2065, 0.1637, 0.3728], ["O", 0.4704, 0.3232, 0.2218], ["O", 0.5938, 0.753, 0.4468], ["O", 0.9207, 0.3968, 0.4216], ["O", 0.9738, 0.0023, 0.3006], ["O", 0.097, 0.1835, 0.5262], ["O", 0.516, 0.1456, 0.3083], ["Ta", 0.2904, 0.2141, 0.5371], ["Ta", 0.0241, 0.9964, 0.3631], ["O", 0.0466, 0.2861, 0.7815], ["O", 0.6329, 0.2361, 0.6398], ["H", 0.9845, 0.4711, 0.2008], ["H", 0.8863, 0.0516, 0.263], ["H", 0.7097, 0.572, 0.3191], ["H", 0.3881, 0.3309, 0.2164], ["H", 0.5166, 0.7638, 0.8679], ["H", 0.4394, 0.7537, 0.9174], ["H", 0.0484, 0.801, 0.9188], ["H", 0.3113, 0.7154, 0.8539]]}, "structure_after_r2scan": {"lattice_angstrom": [[11.0, 0.0, 0.0], [-5.5, 9.526, 0.0], [0.0, 0.0, 26.335]], "sites_fractional": [["Mo", 0.1524, 0.6954, 0.0517], ["S", 0.8186, 0.3619, 0.9916], ["S", 0.8171, 0.3618, 0.1104], ["Mo", 0.3185, 0.0291, 0.0513], ["S", 0.9853, 0.6951, 0.9927], ["S", 0.9844, 0.695, 0.1105], ["Mo", 0.1515, 0.196, 0.0518], ["S", 0.819, 0.8622, 0.9918], ["S", 0.8185, 0.8623, 0.1106], ["Mo", 0.3184, 0.5288, 0.0518], ["S", 0.9854, 0.196, 0.9919], ["S", 0.9841, 0.1947, 0.1106], ["Mo", 0.4856, 0.8624, 0.0515], ["S", 0.1521, 0.5287, 0.9924], ["S", 0.1513, 0.5286, 0.111], ["Mo", 0.4851, 0.362, 0.0513], ["S", 0.152, 0.031, 0.9927], ["S", 0.152, 0.0291, 0.111], ["Mo", 0.6523, 0.6954, 0.0512], ["S", 0.318, 0.3624, 0.9923], ["S", 0.319, 0.3622, 0.111], ["Mo", 0.8186, 0.0287, 0.0511], ["S", 0.4848, 0.6948, 0.9921], ["S", 0.4861, 0.6959, 0.1107], ["Mo", 0.6518, 0.1954, 0.0509], ["S", 0.3188, 0.862, 0.9923], ["S", 0.3191, 0.8628, 0.1108], ["Mo", 0.8173, 0.5277, 0.0511], ["S", 0.4846, 0.1954, 0.9917], ["S", 0.4858, 0.1952, 0.1103], ["Mo", 0.9853, 0.8629, 0.0515], ["S", 0.6511, 0.5282, 0.9918], ["S", 0.6517, 0.5285, 0.1106], ["Mo", 0.9846, 0.3619, 0.0514], ["S", 0.6519, 0.0286, 0.9918], ["S", 0.6524, 0.0295, 0.1106], ["O", 0.6718, 0.0107, 0.4181], ["O", 0.75, 0.3831, 0.5473], ["Ta", 0.6276, 0.1843, 0.575], ["O", 0.9595, 0.3327, 0.2109], ["Ta", 0.8469, 0.2251, 0.2657], ["Ta", 0.2062, 0.7317, 0.757], ["O", 0.9101, 0.9909, 0.6124], ["O", 0.9943, 0.8231, 0.654], ["Ta", 0.7677, 0.9129, 0.439], ["O", 0.9048, 0.8757, 0.7413], ["Ta", 0.93, 0.1106, 0.5598], ["Ta", 0.5708, 0.0802, 0.3766], ["Ta", 0.7851, 0.8011, 0.8036], ["O", 0.5612, 0.1697, 0.7855], ["Ta", 0.1416, 0.8343, 0.5171], ["Ta", 0.5561, 0.282, 0.2797], ["O", 0.1627, 0.1014, 0.6968], ["O", 0.8778, 0.8448, 0.4056], ["O", 0.5361, 0.2039, 0.4125], ["O", 0.7185, 0.4657, 0.2857], ["Ta", 0.0095, 0.3247, 0.7148], ["Ta", 0.4237, 0.226, 0.7903], ["O", 0.6477, 0.5677, 0.5148], ["Ta", 0.0719, 0.4638, 0.5878], ["Ta", 0.9591, 0.2662, 0.3789], ["O", 0.4502, 0.7724, 0.654], ["O", 0.9362, 0.0877, 0.3972], ["O", 0.2577, 0.5758, 0.5969], ["O", 0.5198, 0.3839, 0.8323], ["O", 0.4608, 0.8277, 0.8753], ["O", 0.1676, 0.6181, 0.3821], ["O", 0.937, 0.967, 0.8379], ["O", 0.8332, 0.5639, 0.7042], ["O", 0.2112, 0.926, 0.4545], ["O", 0.144, 0.8507, 0.7774], ["Ta", 0.7911, 0.5692, 0.5494], ["O", 0.507, 0.4688, 0.6724], ["O", 0.6119, 0.0172, 0.7023], ["O", 0.9408, 0.735, 0.5187], ["Ta", 0.4165, 0.7789, 0.5845], ["O", 0.0542, 0.4425, 0.516], ["Ta", 0.9746, 0.981, 0.6822], ["O", 0.3138, 0.583, 0.4683], ["Ta", 0.1234, 0.5057, 0.4474], ["Ta", 0.3184, 0.2941, 0.6823], ["O", 0.0009, 0.4593, 0.6603], ["O", 0.4535, 0.4498, 0.4289], ["O", 0.0261, 0.2796, 0.602], ["O", 0.8364, 0.9744, 0.5032], ["O", 0.2657, 0.7893, 0.5505], ["Ta", 0.6276, 0.1859, 0.7153], ["O", 0.7649, 0.6046, 0.6172], ["O", 0.6171, 0.6882, 0.845], ["Ta", 0.4789, 0.5294, 0.8058], ["Ta", 0.2059, 0.7982, 0.4004], ["O", 0.5081, 0.714, 0.5443], ["O", 0.6825, 0.7765, 0.6795], ["O", 0.1318, 0.8741, 0.8961], ["O", 0.8164, 0.2917, 0.7292], ["O", 0.1595, 0.727, 0.6868], ["Ta", 0.1362, 0.4568, 0.8257], ["Ta", 0.6836, 0.6086, 0.6868], ["O", 0.9098, 0.732, 0.8248], ["Ta", 0.3964, 0.2704, 0.4047], ["O", 0.0919, 0.5255, 0.758], ["O", 0.6886, 0.2368, 0.2466], ["O", 0.309, 0.2531, 0.6144], ["O", 0.2557, 0.0938, 0.8213], ["O", 0.3314, 0.196, 0.4701], ["O", 0.9945, 0.5998, 0.5864], ["O", 0.3959, 0.8443, 0.7512], ["O", 0.227, 0.6735, 0.8291], ["O", 0.4799, 0.328, 0.336], ["O", 0.6667, 0.6123, 0.7606], ["O", 0.189, 0.9979, 0.5516], ["O", 0.7598, 0.1823, 0.3404], ["O", 0.3734, 0.4082, 0.5288], ["O", 0.1058, 0.849, 0.3567], ["O", 0.525, 0.9806, 0.5806], ["O", 0.1964, 0.3671, 0.689], ["O", 0.0071, 0.3238, 0.3108], ["Ta", 0.9799, 0.6446, 0.657], ["O", 0.1417, 0.3651, 0.4066], ["O", 0.3677, 0.3563, 0.7593], ["O", 0.936, 0.1347, 0.6969], ["O", 0.8213, 0.0499, 0.2517], ["O", 0.3167, 0.4803, 0.845], ["Ta", 0.5442, 0.8167, 0.7201], ["O", 0.0252, 0.4104, 0.8774], ["O", 0.1131, 0.6776, 0.4631], ["Ta", 0.0765, 0.9129, 0.8345], ["O", 0.6828, 0.8838, 0.7723], ["O", 0.4001, 0.9038, 0.3862], ["O", 0.4417, 0.6351, 0.7545], ["O", 0.449, 0.2151, 0.7138], ["Ta", 0.475, 0.5713, 0.4883], ["O", 0.4725, 0.1952, 0.5516], ["O", 0.7853, 0.1608, 0.5535], ["O", 0.2154, 0.1485, 0.3763], ["O", 0.438, 0.2667, 0.2258], ["O", 0.6109, 0.7391, 0.4475], ["O", 0.9208, 0.3749, 0.4227], ["O", 0.9782, 0.9856, 0.303], ["O", 0.1059, 0.1747, 0.5291], ["O", 0.4984, 0.1035, 0.3144], ["Ta", 0.2986, 0.2081, 0.5403], ["Ta", 0.0348, 0.9805, 0.3647], ["O", 0.052, 0.2935, 0.782], ["O", 0.643, 0.2382, 0.6425], ["H", 0.0081, 0.429, 0.2001], ["H", 0.8827, 0.0167, 0.2686], ["H", 0.7131, 0.5314, 0.3084], ["H", 0.372, 0.2987, 0.2209], ["H", 0.5261, 0.7958, 0.8666], ["H", 0.4538, 0.8209, 0.9118], ["H", 0.0748, 0.7967, 0.9191], ["H", 0.3149, 0.7329, 0.8497]]}, "definitions": "The barrier for holes is the channel's valence edge less the insulator's, and that for electrons is the insulator's conduction edge less the channel's. By our own rule, the glass's valence edge passes over one filled level for every 20 anions, which in oxides usually puts it 0.2 to 0.7 eV under the highest, and with nitrogen can put it further. Its conduction edge passes over up to as many empty levels that are spread over fewer than ten atoms.", "run_times": ["r²SCAN and HSE06 on the channel in our DFT code, 2 runs (3 to 12 atoms): 8 to 30 s each on 16 vCPUs (AMD EPYC, Intel Xeon).", "melt, quench and vibrations of the glass with PET-MAD, 6 runs (98 atoms): 900 to 1,981 s each on 4 vCPUs (AMD EPYC, Intel Xeon).", "r²SCAN relaxation of the glass in our DFT code, 6 runs (98 atoms): 135 to 507 s each on 16 vCPUs (AMD EPYC, Intel Xeon).", "levels of the glass in our DFT code, once with HSE06 and twice with dielectric-dependent PBE0, 6 runs (98 atoms): 205 to 414 s each on 16 vCPUs (AMD EPYC).", "melt and quench of the film with PET-MAD, 16 runs (117 atoms): 723 to 2,313 s each on 4 vCPUs (AMD EPYC, Intel Xeon).", "relaxation of the sheet on the film with PET-MAD and D3, 16 runs (153 atoms): 274 to 653 s each on 4 vCPUs (AMD EPYC, Intel Xeon).", "r²SCAN+rVV10 relaxation of the stack in our DFT code, 16 runs (153 atoms): 65 to 194 s each on 16 vCPUs (AMD EPYC, Intel Xeon)."]}